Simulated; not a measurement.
{"formula": "CdAl2SeS3", "space_group": "P1", "property": "band gap", "method": {"name": "HSE06, without phonons or spin–orbit coupling, but for the values that name the coupling", "program": "dft", "known_error": "In our tests on 150 semiconductors to which it gave 1 to 4 eV, HSE06 missed the measured gap by 0.3 eV on average, and was up to about 1 eV too narrow in ionic ones."}, "notes": ["Coordinates of k are in the reciprocal axes of the conventional cell."], "structure": {"cell": {"a": 5.623, "b": 5.688, "c": 6.467, "alpha": 115, "beta": 115.12, "gamma": 90.73}, "sites": [["Cd", "1a", 0, 0, 0], ["Al", "1a", 0.5072, 0.4924, 1.0004], ["Al", "1a", 0.7615, 0.2574, 0.5093], ["Se", "1a", 0.4109, 0.8642, 0.285], ["S", "1a", 0.1349, 0.1506, 0.7373], ["S", "1a", 0.6126, 0.5847, 0.7377], ["S", "1a", 0.8573, 0.3916, 0.2651]], "relaxed_in": "r²SCAN", "starting_structure": "a calculated one from the Open Quantum Materials Database"}, "values": {"band_gap_eV": 3.58, "gap_type": "indirect", "valence_top_at": "zone-boundary point k = (0.5, −0.5, 0)", "conduction_bottom_at": "Γ", "least_direct_gap_eV": 3.68, "least_direct_gap_at": "Γ", "band_gap_with_spin_orbit_eV": 3.57}, "ground_state": {"method": "r²SCAN", "program": "dft", "energy_above_hull_meV_per_atom": 3, "band_gap_eV": 3.06, "magnetic_order": "none"}, "notes_on_the_results": {"notes": ["The gap with spin–orbit coupling is HSE06's, less the 0.01 eV that the coupling takes from the gap in r²SCAN on this structure."]}, "run_times": {"this_property": ["HSE06 single point with band energies (7 atoms, 36 k-points, bands at 9 k-points): 9 s on 16 vCPUs (AMD EPYC).", "r²SCAN+SOC single point with band energies (7 atoms, 4×4×4 k-mesh, with a search for the band edges over many further k-points): 28 s on 16 vCPUs (Intel Xeon).", "Together these used 9.9 vCPU-minutes.", "Of these, the runs added for a study of the band edges with spin–orbit coupling (methods run: r²SCAN+SOC) used 7.5 vCPU-minutes.", "A calculation may also rest on runs that weren't added for it."]}}